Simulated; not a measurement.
{"formula": "La2Ni3RuGe4", "space_group": "P-4m2", "property": "electric field gradients and quadrupole couplings", "method": {"name": "r²SCAN", "program": "our DFT code", "known_error": "In our tests on 74 crystals, 83 quadrupole couplings of various elements lay typically 10% from the measured ones, and within 25% four times in five, though small ones can be far off."}, "notes": ["The gradients are for atoms at rest. Vzz is the tensor's principal value of largest size. A coupling is the size of eQVzz/h, for the isotope's tabulated quadrupole moment Q (Stone, IAEA, INDC(NDS)-0833, 2021). A site's number counts its element's sites in the structure's order."], "caution": "Some of these results are doubtful; see the notes after them.", "values": {"sites": {"La": {"Vzz_1e21_V_per_m2": -1.72, "asymmetry": 0.67, "Vzz_axis": "at right angles to c", "isotope": "139La", "quadrupole_coupling_size_MHz": 8.56, "highest_NQR_line_MHz": 1.75}, "Ni1": {"Vzz_1e21_V_per_m2": -2.0, "asymmetry": 0.0, "isotope": "61Ni", "quadrupole_coupling_size_MHz": 7.84, "highest_NQR_line_MHz": 3.92}, "Ni2": {"Vzz_1e21_V_per_m2": -1.68, "asymmetry": 0.17, "isotope": "61Ni", "quadrupole_coupling_size_MHz": 6.57, "highest_NQR_line_MHz": 3.3}, "Ru": {"Vzz_1e21_V_per_m2": -1.72, "asymmetry": 0.0, "isotope": "101Ru", "quadrupole_coupling_size_MHz": 19.1, "highest_NQR_line_MHz": 5.74}, "Ge1": {"Vzz_1e21_V_per_m2": -10.8, "asymmetry": 0.0, "isotope": "73Ge", "quadrupole_coupling_size_MHz": 51.3, "highest_NQR_line_MHz": 8.55}, "Ge2": {"Vzz_1e21_V_per_m2": -11.1, "asymmetry": 0.0, "isotope": "73Ge", "quadrupole_coupling_size_MHz": 52.8, "highest_NQR_line_MHz": 8.79}, "Ge3": {"Vzz_1e21_V_per_m2": 3.57, "asymmetry": 0.27, "isotope": "73Ge", "quadrupole_coupling_size_MHz": 16.9, "highest_NQR_line_MHz": 2.8}}}, "structure": {"cell": {"a": 4.168, "c": 9.988}, "sites": [["La", "2g", 0, 0.5, 0.2584], ["Ni", "1a", 0, 0, 0], ["Ni", "2g", 0, 0.5, 0.6221], ["Ru", "1b", 0.5, 0.5, 0], ["Ge", "1c", 0.5, 0.5, 0.5], ["Ge", "1d", 0, 0, 0.5], ["Ge", "2g", 0, 0.5, 0.8691]], "relaxed_in": "r²SCAN", "starting_structure": "a calculated one from the Alexandria database"}, "ground_state": {"method": "r²SCAN", "program": "our DFT code", "energy_above_hull_meV_per_atom": 5, "magnetic_order": "none"}, "notes_on_the_results": {"notes": ["The gradient at Ni1 and Ni2 is less sure than the known error says. In our repeats of gradients over 0.3 × 10²¹ V/m² that passed our other checks, our DFT code's and VASP's sizes differed by over a quarter at 17 of 48 sites of Ni and 12 of 44 of Ir, against 4% of all others.", "At Ni1, Ni2, Ru, Ge1, Ge2 and Ge3, a coarser mesh of k-points may change the gradient by up to a quarter, or by 0.04 × 10²¹ V/m² where it is small."]}, "run_times": {"this_property": ["Our DFT code, r²SCAN single point with electric field gradients, 2 runs (10 atoms): 29 s (1,152 k-points) and 46 s (2,250 k-points) on 16 vCPUs (AMD EPYC)."]}}